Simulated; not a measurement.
{"formula": "MgInGaTe4", "space_group": "I-4", "property": "relaxed structure and formation energy", "method": {"name": "r²SCAN+rVV10", "program": "dft", "known_error": "On compounds with a large volume per atom in our tests, it missed measured formation enthalpies by 0.06 eV per atom and volumes by 1.7% on average. Its competing phases and elements may have used one too. Put on one zero, their energies agreed within 0.13 meV per atom in nine of ten, but about one magnetic run in fifty ended in another state."}, "notes": ["A learned potential took the relaxation's first steps, and DFT finished it. No distortion of lower symmetry was looked for, except any that an order of spins or orbitals brings, so the crystal may be unstable against one.", "The values with spin–orbit coupling rest on a further run, with no atom moved. All the others leave it out.", "The hull is built from a list of measured and predicted phases of these elements, in the same method. Most of those were relaxed by a learned potential and then loosely by DFT, which in a few left the potential's cell as it was.", "The formation energy is relative to hcp Mg, fcc In, α-Ga and trigonal Te.", "Our list of phases has no other structure of this formula, so none was compared.", "The gap in r²SCAN+rVV10 is typically 20 to 30% too narrow, by our tests.", "With spin–orbit coupling a gap in r²SCAN+rVV10 is usually too narrow, so it needn't be nearer the real one than the gap without."], "structure": {"cell": {"a": 6.189, "c": 12.177}, "sites": [["Mg", "2a", 0, 0, 0], ["In", "2c", 0, 0.5, 0.25], ["Ga", "2b", 0, 0, 0.5], ["Te", "8g", 0.2128, 0.2621, 0.6313]], "relaxed_in": "r²SCAN+rVV10", "before_relaxation": {"source": "a calculated one, made by putting other elements into a structure from the Materials Project or the Crystallography Open Database and relaxing it with the learned potential PET-OMat", "space_group": "I-4", "cell": {"a": 6.271, "c": 12.434}, "sites": [["Mg", "2a", 0, 0, 0], ["In", "2c", 0, 0.5, 0.25], ["Ga", "2b", 0, 0, 0.5], ["Te", "8g", 0.2147, 0.2624, 0.6306]]}}, "values": {"formation_energy_eV_per_atom": -0.591, "energy_above_hull_meV_per_atom": 0, "cohesive_energy_eV_per_atom": 3.09, "band_gap_eV": 1.73, "gap_is_direct": false, "least_direct_gap_eV": 1.82, "density_g_per_cm3": 5.12, "volume_Å3_per_atom": 33.32, "magnetic_order": "none", "formation_energy_with_spin_orbit_eV_per_atom": -0.584, "band_gap_with_spin_orbit_eV": 1.48, "least_direct_gap_with_spin_orbit_eV": 1.54, "dimensions_of_bonding": 3, "is_polar": false, "nearest_neighbours_Å": {"Ga–Te": 2.63, "In–Te": 2.81, "Mg–Te": 2.81}, "neighbours": {"Mg": "4 Te at 2.81 Å [MgTe₄ tetrahedron]", "In": "4 Te at 2.81 Å [InTe₄ tetrahedron, angles 105 to 118°]", "Ga": "4 Te at 2.63 Å [GaTe₄ tetrahedron, angles 105 to 112°]", "Te": "1 Ga at 2.63 Å, 1 In at 2.81 Å and 1 Mg at 2.81 Å"}, "lowest_mixture_of_other_formulas": [{"formula": "MgGa2Te4", "space_group": "I-4", "share_of_atoms": 0.5, "formation_energy_eV_per_atom": -0.572, "structure_is_by_analogy": true}, {"formula": "MgIn2Te4", "space_group": "I-4", "share_of_atoms": 0.5, "formation_energy_eV_per_atom": -0.606, "structure_is_from": "the Materials Project"}], "energy_above_that_mixture_meV_per_atom": -1}, "notes_on_the_results": {"notes": ["Through its 4 Te, Mg shares corners with 4 In and 4 Ga. Through its 4 Te, In shares corners with 4 Mg and 4 Ga. Through its 4 Te, Ga shares corners with 4 Mg and 4 In.", "The relaxed crystal is itself among the listed phases, one from our own calculations.", "No moments survive from a start with parallel spins.", "The band gap is indirect, from Γ to the zone-boundary point k = (0, 0, 1). The least direct gap lies at Γ. Here k is in the reciprocal axes of the conventional cell."]}, "run_times": {"relaxation_and_ground_state": ["The learned potential PET-MAD, first guess at the structure, which DFT may not use (7 atoms): 11 s on 4 vCPUs (AMD EPYC).", "r²SCAN+rVV10 single point, 3 runs (7 atoms): from 5 s (32 k-points) to 9 s (200 k-points) on 4 vCPUs, summing to 22 s.", "r²SCAN+rVV10 relaxation (7 atoms, 36 k-points, 5 steps): 8 s on 4 vCPUs (Intel Xeon 6975P-C).", "r²SCAN+rVV10 single point with band energies, 2 runs (7 atoms, 36 k-points): 10 s (bands at 62 k-points) and 18 s (bands at 27 k-points) on 4 vCPUs.", "r²SCAN+rVV10+SOC single point with band energies, 2 runs (7 atoms, 32 k-points): 30 s (bands at 9 k-points) and 41 s (with a search for the band edges over many further k-points) on 4 vCPUs (Intel Xeon Platinum 8488C).", "Together these used 9.3 vCPU-minutes."]}}